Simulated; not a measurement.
{"formula": "DyTaO4", "space_group": "C2/c", "property": "electric field gradients and quadrupole couplings", "method": {"name": "r²SCAN", "program": "our DFT code", "known_error": "In our tests on 74 crystals, 83 quadrupole couplings of various elements lay typically 10% from the measured ones, and within 25% four times in five, though small ones can be far off."}, "notes": ["The gradients are for atoms at rest. Vzz is the tensor's principal value of largest size. A coupling is the size of eQVzz/h, for the isotope's tabulated quadrupole moment Q (Stone, IAEA, INDC(NDS)-0833, 2021). A site's number counts its element's sites in the structure's order.", "Spin–orbit coupling is left out, which can move the gradients at and beside Ta. In our tests it moved some heavy elements' by next to nothing, and Bi's in Bi₂Se₃ by over half.", "Any hyperfine field from the 4f moments of Dy is left out.", "The remaining notes are on the crystal's structure and ground state.", "Dy is calculated as trivalent, with its 4f electrons held in the core, so their moment and levels are left out. Its PAW file is pslibrary's, regenerated with an added f projector that was set by agreement with VASP.", "The gap in r²SCAN is usually too narrow, but the 4f levels that are left out, above all Pr's and Tb's, can really lie inside a wide gap, and make the real one narrower still.", "The ground state's values with spin–orbit coupling are our DFT code's without it, plus the changes that VASP finds in r²SCAN, since our DFT code can't add it with our PAW files that hold 4f electrons in the core."], "caution": "Some of these results are doubtful; see the notes after them.", "structure": {"cell": {"a": 6.985, "b": 10.946, "c": 5.058, "beta": 130.72}, "sites": [["Dy", "4e", 0, 0.1312, 0.25], ["Ta", "4e", 0, 0.6022, 0.25], ["O", "8f", 0.1576, 0.2899, 0.6603], ["O", "8f", 0.2432, 0.4686, 0.2117]], "relaxed_in": "r²SCAN", "starting_structure": "a calculated one from the Materials Project"}, "values": {"sites": {"Dy": {"Vzz_1e21_V_per_m2": null}, "Ta": {"Vzz_1e21_V_per_m2": -25.9, "asymmetry": 0.22, "isotope": "181Ta", "quadrupole_coupling_size_MHz": 1987, "highest_NQR_line_MHz": 424}, "O1": {"Vzz_1e21_V_per_m2": -1.23, "asymmetry": 0.86, "Vzz_axis": "at 69° to its shortest bond (to Ta)", "isotope": "17O", "quadrupole_coupling_size_MHz": 0.764, "highest_NQR_line_MHz": 0.207}, "O2": {"Vzz_1e21_V_per_m2": -2.4, "asymmetry": 0.19, "Vzz_axis": "at 90° to its shortest bond (to Ta)", "isotope": "17O", "quadrupole_coupling_size_MHz": 1.49, "highest_NQR_line_MHz": 0.444}}}, "ground_state": {"method": "r²SCAN", "program": "our DFT code", "energy_above_hull_meV_per_atom": 0, "magnetic_order_without_4f_moments": "none"}, "notes_on_the_results": {"notes": ["In 10²¹ V/m², Vzz comes out as +6.97 (asymmetry 0.97) at Dy. That isn't given as a value, since the 4f electrons are frozen as a round shell, which leaves out their own gradient.", "By Löwdin's projections, O1's p orbital along the axis of Vzz holds 1.67 electrons, and the two across it 1.63 each on average; O2's p orbital along the axis of Vzz holds 1.70 electrons, and the two across it 1.65 each on average. These counts move charge from anions to cations, so they compare only between sites with like neighbours, and to about 0.03 electron. In our tests an imbalance of under 0.2 electron followed the gradient poorly.", "Where the asymmetry is near 1, Vzz's sign and axis say little."]}, "run_times": {"this_property": ["Our DFT code, r²SCAN single point with electric field gradients (12 atoms, 288 k-points): 14 s on 4 vCPUs (AMD EPYC).", "Our DFT code, r²SCAN single point (12 atoms, 288 k-points): 22 s on 4 vCPUs (AMD EPYC).", "Together these used 2.4 vCPU-minutes."]}}